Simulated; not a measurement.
{"material": "amorphous SiO₂/largely crystalline HfO₂ with an oxide layer of 75% Pb and 25% Sr", "family": "dipole layers between amorphous silica and largely crystalline hafnia", "design": {"dopant": "Pb", "codopant": "Sr", "share": 25}, "added_cations_1e14_per_cm2": {"Pb": 5.44, "Sr": 1.81}, "method": "Learned potentials made this structure. NEP89 quenched the two films, and PET-MAD relaxed them, and then, with every mass set to 25 u, melted the middle of the stack at 5000 K, held it at 3200 K for 4.5 ps, cooled it to 1400 K in 9 ps and then to 100 K, and relaxed it. r²SCAN at 500 eV (PAW, Γ point, dipole correction) then relaxed it for up to 12 steps, towards 0.12 eV/Å. Atoms tagged 0 stayed where the potentials put them, and those tagged 2 moved as one body. The undoped stacks' and crystalline oxides' values were calculated beforehand in the DFT code, with the same PAW files. A threshold shift is the vacuum step of a blank, which is the same stack with a layer of HfO₂, less this stack's.", "check_against_measurements": "This method missed its check: for six elements, differences between mean shifts were 0.32 V off, where 0.25 was allowed and predicting no change gives 0.44. That supports a large change's direction, and not its size. The other quantities are unchecked. No measured shift was compared for Pb. Measured with Sr alone, in other stacks: the most negative of five caps of unknown dose (Kirsch et al., Applied Physics Letters, 2008), whose shifts were 0.25 to 0.6 V in size (Sivasubramani et al., VLSI Symposium 2007).", "limits": "There is no silicon channel, gate metal or fixed charge, and the layer was put at the interface by hand. The potentials have no explicit long-range electrostatics. PET-MAD's energies favour large dipoles more than r²SCAN's do, so it probably exaggerates differences between layers. The slab's free faces can set its gap. The melt's height is fixed by an assumed volume for each oxide, which the added thickness mostly repeats.", "note": "This is one small glass. Its step scatters from glass to glass by 0.6 to 1.2 V, depending on the layer, so only the mean of many is a prediction. A state's shares are as the DFT code divides it among the atoms, and another division would give other shares.", "zero_of_the_shifts": "The blank only adds HfO₂ to HfO₂, which should shift nothing, yet its vacuum step lies 0.26 ± 0.05 V from that of the stack with no layer, for an unknown cause. So the zero of these shifts is unsure by about that much, and those from the blank were mostly more negative than the measured ones.", "threshold_shift_of_all_cells_V": {"mean": -1.01, "standard_error": 0.082, "cells": 128, "mean_from_the_stack_with_no_layer": -0.745}, "r2SCAN": {"vacuum_step_hafnia_less_silica_eV": -1.172, "slab_gap_eV": 3.475, "highest_filled_state_shares": {"O": 0.68, "Si": 0.0, "Hf": 0.05, "Pb": 0.27, "Sr": 0.0}, "lowest_empty_state_shares": {"O": 0.42, "Si": 0.02, "Hf": 0.06, "Pb": 0.5, "Sr": 0.0}, "threshold_shift_V": -0.682, "largest_force_left_eV_per_angstrom": 0.103, "dopants": {"Pb": {"effective_coordination_number": 3.62, "oxygen_bond_angstrom": 2.362, "share_of_its_oxygens_on_Si": 0.25, "share_of_its_oxygens_on_Hf": 0.8}, "Sr": {"effective_coordination_number": 3.92, "oxygen_bond_angstrom": 2.463, "share_of_its_oxygens_on_Si": 0.78, "share_of_its_oxygens_on_Hf": 0.22}}, "Si_O_Si_bridges": 45, "oxygens_on_one_Si": 7, "O_O_bonds": 0}, "structure_from_the_learned_potentials": {"cell_angstrom": [10.5, 10.5, 29.0], "elements": "O O O O O O O O O O Si O O Si O Si O Si Si Si O O Si O Si Si O O O O O O O O O Si Si Si Si O O O O Si Si Si Si O O O O O O Si O Si Si Si O Si Si O O O Si O O O O O O O Hf O O Hf O O O Hf Hf O Hf O Hf Hf Hf Hf O Hf O O Hf O O O Hf Hf Hf O O O O O O O O O O O O Hf Hf O Hf Hf O O O Hf O O Hf O O O O O Hf O O O O O O Hf O O Hf O O O O Hf O Pb Pb O Pb Pb Sr O O Sr Pb O Pb O O O", "tags": "0000001010011001100101110011100000010111111100110101001010111010101111111112112222111122112121221122222111122212112212111111212121221221221122221111111111111111", "positions_angstrom": [[5.554, 1.892, 6.028], [6.562, 4.452, 5.52], [10.26, 9.547, 7.465], [0.335, 1.472, 8.584], [4.855, 10.169, 7.392], [3.696, 0.195, 5.052], [5.905, 4.886, 12.275], [0.95, 10.071, 5.139], [0.097, 9.846, 14.159], [6.982, 8.707, 7.493], [5.445, 3.518, 6.322], [1.635, 8.879, 12.191], [4.8, 1.456, 11.48], [2.313, 3.588, 5.956], [0.058, 5.784, 7.731], [3.429, 7.413, 9.428], [3.031, 5.433, 14.864], [0.138, 5.9, 6.116], [1.889, 1.726, 8.188], [1.678, 5.899, 14.074], [4.656, 7.613, 8.298], [1.974, 7.178, 8.737], [0.671, 8.542, 13.417], [7.821, 3.696, 9.482], [2.177, 0.62, 5.512], [10.296, 10.442, 8.794], [7.043, 2.337, 12.659], [2.365, 0.705, 11.533], [4.986, 2.762, 13.663], [8.821, 9.131, 5.435], [3.919, 3.954, 5.864], [5.776, 3.847, 7.912], [0.394, 7.495, 5.767], [2.238, 0.575, 7.12], [6.264, 9.827, 5.252], [5.711, 1.263, 12.933], [7.304, 8.705, 5.88], [3.318, 1.894, 10.932], [0.704, 6.222, 9.13], [2.03, 5.634, 12.476], [8.859, 0.164, 9.419], [6.304, 5.804, 9.801], [8.26, 8.616, 11.031], [2.518, 5.024, 11.07], [7.601, 5.665, 5.962], [6.919, 4.729, 8.716], [6.684, 9.014, 11.161], [5.655, 0.332, 14.278], [7.612, 5.646, 7.585], [3.604, 6.092, 10.411], [9.173, 5.46, 5.516], [5.996, 9.498, 9.747], [2.057, 3.175, 7.503], [10.387, 9.056, 5.923], [0.89, 9.771, 9.821], [5.102, 0.3, 5.908], [6.529, 6.073, 11.367], [5.566, 8.991, 8.258], [1.288, 4.977, 10.004], [2.069, 9.709, 10.896], [6.31, 3.717, 13.373], [7.103, 7.134, 5.425], [5.975, 7.616, 11.65], [1.957, 2.213, 5.09], [9.172, 7.323, 11.356], [1.336, 4.87, 5.606], [3.308, 8.847, 10.243], [8.139, 6.127, 11.776], [3.012, 3.463, 11.303], [10.131, 6.976, 10.113], [3.069, 1.698, 9.335], [6.701, 10.394, 12.046], [4.571, 2.836, 18.395], [9.491, 6.55, 18.004], [4.757, 9.014, 16.491], [1.312, 7.108, 22.416], [4.332, 3.564, 16.556], [1.493, 7.525, 14.367], [8.312, 5.743, 23.892], [10.062, 4.444, 23.52], [4.814, 1.859, 22.419], [4.814, 5.74, 23.888], [9.891, 5.543, 19.655], [8.312, 1.604, 20.296], [9.856, 0.186, 19.89], [8.405, 8.267, 18.484], [6.56, 9.692, 23.518], [6.565, 4.447, 23.519], [2.917, 8.994, 18.867], [6.619, 0.483, 19.699], [6.561, 8.22, 22.126], [8.047, 4.461, 19.471], [1.311, 1.858, 22.42], [4.785, 6.913, 20.314], [1.311, 8.548, 23.941], [8.31, 0.49, 23.895], [3.219, 5.599, 19.687], [4.884, 8.312, 18.411], [10.06, 9.694, 23.519], [3.063, 2.969, 22.134], [10.062, 2.97, 22.132], [8.309, 8.549, 23.938], [4.816, 3.3, 23.945], [2.68, 3.765, 18.942], [8.396, 0.636, 15.1], [1.332, 6.34, 20.056], [5.104, 4.469, 19.435], [4.809, 0.49, 23.891], [10.062, 8.219, 22.129], [3.062, 8.221, 22.129], [3.715, 6.546, 17.979], [8.312, 7.108, 22.413], [1.235, 2.389, 18.256], [8.121, 9.603, 20.018], [4.811, 7.108, 22.414], [3.063, 4.444, 23.521], [5.043, 9.673, 19.932], [1.313, 5.739, 23.889], [6.369, 1.894, 18.212], [6.602, 5.76, 19.854], [6.594, 7.047, 18.303], [10.357, 8.952, 19.09], [3.23, 0.167, 19.848], [6.707, 9.625, 17.945], [8.313, 3.301, 23.945], [8.948, 9.221, 16.764], [10.059, 5.691, 21.933], [7.177, 8.075, 14.989], [8.312, 1.857, 22.42], [1.302, 1.218, 20.083], [1.312, 3.297, 23.948], [3.055, 0.442, 21.934], [3.18, 1.273, 18.104], [3.062, 5.693, 21.934], [10.058, 0.441, 21.935], [10.203, 0.201, 16.164], [4.812, 8.548, 23.942], [6.559, 0.442, 21.934], [6.869, 9.727, 15.773], [8.35, 6.908, 20.325], [1.309, 0.489, 23.893], [6.564, 5.692, 21.931], [6.565, 2.97, 22.131], [3.061, 9.695, 23.519], [10.494, 3.84, 18.752], [8.911, 0.674, 12.936], [4.93, 5.769, 16.044], [0.389, 5.127, 14.553], [3.307, 0.034, 15.853], [1.297, 7.765, 17.643], [7.058, 1.558, 9.693], [9.915, 1.133, 18.088], [9.934, 7.645, 12.772], [8.702, 6.169, 14.715], [2.834, 3.154, 14.844], [4.739, 1.656, 20.267], [8.341, 3.07, 17.727], [0.976, 2.006, 16.314], [7.071, 4.393, 14.58], [1.37, 9.736, 16.561]]}, "structure_after_r2SCAN": {"cell_angstrom": [10.5, 10.5, 29.0], "elements": "O O O O O O O O O O Si O O Si O Si O Si Si Si O O Si O Si Si O O O O O O O O O Si Si Si Si O O O O Si Si Si Si O O O O O O Si O Si Si Si O Si Si O O O Si O O O O O O O Hf O O Hf O O O Hf Hf O Hf O Hf Hf Hf Hf O Hf O O Hf O O O Hf Hf Hf O O O O O O O O O O O O Hf Hf O Hf Hf O O O Hf O O Hf O O O O O Hf O O O O O O Hf O O Hf O O O O Hf O Pb Pb O Pb Pb Sr O O Sr Pb O Pb O O O", "tags": "0000001010011001100101110011100000010111111100110101001010111010101111111112112222111122112121221122222111122212112212111111212121221221221122221111111111111111", "positions_angstrom": [[5.554, 1.892, 6.028], [6.562, 4.452, 5.52], [10.26, 9.547, 7.465], [0.335, 1.472, 8.584], [4.855, 10.169, 7.392], [3.696, 0.195, 5.052], [5.882, 4.856, 12.262], [0.95, 10.071, 5.139], [0.166, 9.755, 13.86], [6.982, 8.707, 7.493], [5.445, 3.518, 6.322], [1.711, 8.672, 12.059], [4.854, 1.349, 11.33], [2.313, 3.588, 5.956], [0.058, 5.784, 7.731], [3.445, 7.383, 9.41], [2.674, 5.067, 14.816], [0.138, 5.9, 6.116], [1.889, 1.726, 8.188], [1.469, 5.672, 13.903], [4.656, 7.613, 8.298], [1.99, 7.149, 8.73], [0.677, 8.372, 13.239], [7.827, 3.696, 9.473], [2.177, 0.62, 5.512], [10.296, 10.442, 8.794], [7.083, 2.274, 12.493], [2.415, 0.623, 11.518], [5.024, 2.652, 13.484], [8.821, 9.131, 5.435], [3.919, 3.954, 5.864], [5.776, 3.847, 7.912], [0.394, 7.495, 5.767], [2.238, 0.575, 7.12], [6.264, 9.827, 5.252], [5.757, 1.181, 12.777], [7.304, 8.705, 5.88], [3.356, 1.811, 10.88], [0.745, 6.164, 9.111], [1.999, 5.519, 12.354], [8.874, 0.168, 9.452], [6.245, 5.773, 9.774], [8.26, 8.507, 10.89], [2.555, 4.936, 10.976], [7.601, 5.665, 5.962], [6.919, 4.729, 8.716], [6.717, 8.961, 11.103], [5.577, 0.218, 14.079], [7.612, 5.646, 7.585], [3.621, 6.056, 10.38], [9.173, 5.46, 5.516], [6.003, 9.498, 9.727], [2.057, 3.175, 7.503], [10.387, 9.056, 5.923], [0.897, 9.761, 9.807], [5.102, 0.3, 5.908], [6.495, 6.042, 11.338], [5.566, 8.991, 8.258], [1.352, 4.872, 9.887], [2.1, 9.642, 10.847], [6.346, 3.615, 13.257], [7.103, 7.134, 5.425], [5.959, 7.591, 11.593], [1.957, 2.213, 5.09], [9.142, 7.21, 11.272], [1.336, 4.87, 5.606], [3.354, 8.843, 10.169], [8.105, 6.031, 11.678], [3.077, 3.388, 11.237], [10.168, 6.873, 10.093], [3.077, 1.642, 9.299], [6.802, 10.358, 11.955], [4.497, 2.432, 17.941], [9.359, 6.166, 17.487], [4.645, 8.71, 16.101], [1.226, 6.667, 21.945], [4.196, 3.216, 16.153], [1.404, 7.312, 14.23], [8.226, 5.301, 23.42], [9.977, 4.002, 23.049], [4.729, 1.418, 21.948], [4.729, 5.298, 23.417], [9.798, 5.165, 19.148], [8.222, 1.197, 19.846], [9.762, -0.2, 19.441], [8.302, 7.896, 18.045], [6.475, 9.25, 23.047], [6.479, 4.005, 23.048], [2.829, 8.57, 18.469], [6.538, 0.098, 19.235], [6.475, 7.778, 21.655], [7.961, 4.075, 18.946], [1.226, 1.416, 21.949], [4.711, 6.507, 19.852], [1.225, 8.107, 23.47], [8.224, 0.049, 23.424], [3.13, 5.195, 19.234], [4.799, 7.929, 17.971], [9.974, 9.252, 23.048], [2.977, 2.527, 21.663], [9.977, 2.528, 21.661], [8.223, 8.107, 23.467], [4.73, 2.858, 23.474], [2.6, 3.361, 18.534], [8.345, 0.399, 14.754], [1.238, 5.94, 19.592], [5.019, 4.071, 18.969], [4.723, 0.048, 23.419], [9.977, 7.778, 21.658], [2.976, 7.779, 21.657], [3.63, 6.166, 17.545], [8.226, 6.666, 21.942], [1.154, 2.034, 17.845], [8.032, 9.212, 19.585], [4.726, 6.666, 21.943], [2.978, 4.002, 23.05], [4.959, 9.289, 19.471], [1.227, 5.297, 23.418], [6.299, 1.51, 17.72], [6.515, 5.352, 19.377], [6.503, 6.65, 17.817], [10.245, 8.561, 18.633], [3.142, -0.229, 19.382], [6.645, 9.247, 17.519], [8.227, 2.859, 23.474], [8.857, 8.81, 16.276], [9.974, 5.249, 21.462], [6.998, 7.911, 14.454], [8.227, 1.415, 21.949], [1.215, 0.829, 19.642], [1.226, 2.856, 23.477], [2.969, 0.0, 21.463], [3.102, 0.877, 17.642], [2.976, 5.251, 21.463], [9.972, -0.0, 21.464], [10.107, -0.132, 15.811], [4.726, 8.106, 23.471], [6.474, 0.0, 21.463], [6.781, 9.487, 15.368], [8.258, 6.51, 19.843], [1.223, 0.047, 23.422], [6.478, 5.25, 21.46], [6.479, 2.529, 21.66], [2.975, 9.253, 23.048], [10.423, 3.506, 18.239], [9.016, 0.729, 12.63], [4.743, 5.427, 15.622], [0.101, 4.956, 14.19], [3.171, -0.335, 15.395], [1.233, 7.402, 17.219], [7.038, 1.555, 9.605], [9.809, 0.804, 17.673], [9.897, 7.541, 12.667], [8.609, 6.112, 14.771], [2.68, 2.813, 14.47], [4.664, 1.254, 19.798], [8.237, 2.726, 17.133], [0.912, 1.688, 15.9], [7.1, 4.195, 14.517], [1.272, 9.426, 16.277]]}, "run_times": ["melt and quench of 2 cells with the learned potential PET-MAD, 64 runs (160 atoms): 2,044 to 4,398 s each on 4 vCPUs (AMD EPYC, Intel Xeon).", "r²SCAN relaxation, 128 runs (160 atoms): 132 to 1,260 s each on 16 vCPUs (AMD EPYC, Intel Xeon).", "HSE06 single point, 4 runs (160 atoms): 402 to 963 s each on 16 vCPUs (AMD EPYC, Intel Xeon)."]}